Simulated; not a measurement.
{"formula": "KTlCdCl4", "space_group": "P2_1/m", "property": "Bader charges", "method": {"name": "r²SCAN+rVV10, with Bader's analysis of the density", "program": "our DFT code", "known_error": "In our tests on over 100 crystals, our DFT code's and VASP's mean charges of an element differed by 0.01 e in the median, and by about 0.3 e at most, in perchlorates, where our DFT code's match a calculation with all the electrons."}, "notes": ["A Bader charge is not an oxidation state: in a salt it's usually smaller, and in an alloy it also counts how the atoms share the space.", "Our own script averages the atoms' charges, and gives any maximum of the density on a bond between two like atoms of a non-metal or metalloid to those atoms.", "The values leave out spin–orbit coupling.", "The remaining notes are on the crystal's structure and ground state.", "Without spin–orbit coupling, the gap in r²SCAN+rVV10 of a halide of Tl or Pb is typically about 10% too narrow.", "With spin–orbit coupling a gap in r²SCAN+rVV10 is usually too narrow, so it needn't be nearer the real one than the gap without."], "values": {"mean_charges_e": {"K": 0.86, "Tl": 0.78, "Cd": 1.12, "Cl": -0.69}, "mean_basin_volumes_Å3": {"K": 21.3, "Tl": 31.4, "Cd": 19.0, "Cl": 34.2}}, "structure": {"cell": {"a": 7.319, "b": 7.016, "c": 8.579, "beta": 108.19}, "sites": [["K", "2e", 0.2231, 0.25, 0.0636], ["Tl", "2e", 0.2512, 0.25, 0.5584], ["Cd", "2e", 0.7614, 0.25, 0.1967], ["Cl", "2e", 0.5594, 0.25, 0.9074], ["Cl", "2e", 0.5748, 0.25, 0.388], ["Cl", "4f", -0.0022, 0.01, 0.7505]], "relaxed_in": "r²SCAN+rVV10", "starting_structure": "a calculated one from the Alexandria database"}, "ground_state": {"method": "r²SCAN+rVV10", "program": "our DFT code", "energy_above_hull_meV_per_atom": 75, "magnetic_order": "none"}, "run_times": {"this_property": ["Our DFT code, r²SCAN+rVV10 single point with Bader charges (14 atoms, 96 k-points): 20 s on 16 vCPUs (Intel Xeon)."]}}